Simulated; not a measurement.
{"formula": "La2NiBi4", "space_group": "P-4m2", "property": "plasma frequency and Fermi velocity", "method": {"name": "r²SCAN+rVV10", "program": "The DFT code and BoltzTraP2 26.3.1", "known_error": "In our tests on 28 metals, its plasma frequencies missed the measured ones by 13% in the median and were mostly too high, most of all in the magnets Fe and FeSn, at 1.7 and 2.6 times the measured."}, "notes": ["BoltzTraP2 interpolated the bands from 4389 irreducible k-points. The sums over the Fermi surface are at 300 K, without spin–orbit coupling. The plasma frequency is Drude's, unscreened. All electrons are taken to have one mean free path λ, which isn't calculated. Correlations that make electrons heavier are left out."], "values": {"plasma_frequency_eV": 3.79, "rms_fermi_velocity_1e5_m_per_s": 5.33, "resistivity_times_mean_free_path_1e-16_ohm_m2": 19.9, "lowest_plasma_frequency_eV": 1.31, "highest_plasma_frequency_eV": 4.54, "resistivity_times_mean_free_path_along_best_axis_1e-16_ohm_m2": 14.0, "resistivity_times_mean_free_path_along_worst_axis_1e-16_ohm_m2": 128}, "structure": {"cell": {"a": 4.546, "c": 9.899}, "sites": [["La", "2g", 0, 0.5, 0.2301], ["Ni", "1a", 0, 0, 0], ["Bi", "1c", 0.5, 0.5, 0.5], ["Bi", "1d", 0, 0, 0.5], ["Bi", "2g", 0, 0.5, 0.8744]], "relaxed_in": "r²SCAN+rVV10", "starting_structure": "a calculated one, made by putting other elements into a structure from the Materials Project or the Crystallography Open Database and relaxing it with the learned potential PET-OMat"}, "ground_state": {"method": "r²SCAN+rVV10", "program": "dft", "energy_above_hull_meV_per_atom": 9, "magnetic_order": "none"}, "notes_on_the_results": {"notes": ["The plasma frequency is 4.54 eV in the ab plane and 1.31 along c, with a root mean square of 3.79. On their own k-mesh, these sums have 0.56 states per eV and atom at the Fermi level.", "The resistivity times λ is 14.0 × 10⁻¹⁶ Ω m² in the ab plane and 128 along c, with a harmonic mean of 19.9."]}, "run_times": {"this_property": ["r²SCAN+rVV10 single point with band energies (7 atoms, 216 k-points, bands at 50 k-points): 24 s on 4 vCPUs (AMD EPYC).", "r²SCAN+rVV10 single point with band energies, 12 runs (7 atoms, 216 k-points): from 11 s (bands at 108 k-points) to 81 s (bands at 1,575 k-points) on 16 vCPUs (AMD EPYC), summing to 8.0 min.", "BoltzTraP2, band interpolation and Boltzmann transport, 5 runs (7 atoms, 6 bands): from 4 s (50 irreducible k-points) to 19 s (1,575 irreducible k-points) on 4 vCPUs (Intel Xeon), summing to 37 s.", "BoltzTraP2, band interpolation and Boltzmann transport (7 atoms, 6 bands, 4,389 irreducible k-points): 1.7 min on 32 vCPUs (AMD EPYC).", "Together these used 3.1 vCPU-hours."]}}